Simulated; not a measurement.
{"formula": "Ba2MnTeO6", "space_group": "Fm-3m", "property": "phonon spectrum", "method": {"name": "harmonic phonons by finite displacements in r²SCAN+U", "program": "The DFT code for the forces and phonopy 4.13 for the interpolation, with our own scripts for the force constants and sums", "known_error": "In our tests of r²SCAN on magnetic insulators, mostly with a U, the highest optical frequency at Γ, without any longitudinal shift, was typically 1% from the measured one and at worst 35% (17 crystals), and the entropy, which lacks the spins' part, up to 22% too low (4)."}, "notes": ["The force constants are from frozen waves at 4 distinct wavevectors, on a superlattice that is at least 11 Å across.", "Its magnetic state has less symmetry than its space group, as has any distortion that comes with it, which can split modes, and where it makes two kinds of one named point, the softer is listed.", "The LO–TO splitting is from Born charges and ε∞ found by perturbation theory with PBEsol+U, on the crystal as relaxed in PBEsol+U, with a U of 3.9 eV on Mn, so the longitudinal modes and the highest frequency are less sure than the rest.", "The optical frequencies at Γ are without the shift of the longitudinal modes.", "The sums over the modes are given whether or not the crystal survives to each temperature, and leave out anharmonicity, thermal expansion and the spins' part.", "An instability between the calculated wavevectors could be missed, as could a weak one to a uniform strain.", "The Debye temperature is that of a Debye spectrum with the same mean frequency, and can lie far from the usual one, which rests on the sound waves.", "The dispersion's lines are in the reciprocal axes of the conventional cell, and run from Γ up to the wave that doubles the primitive cell. A point with * is interpolated, which is least sure for the lowest branches, and can make a real mode imaginary. At ζ = 0 the longitudinal modes have their shift for that direction. The moments make some equivalent directions unlike. Each line is only one of those, and its indices don't say which.", "The values leave out spin–orbit coupling.", "The remaining notes are on the crystal's structure and ground state.", "In our tests on oxides of divalent Mn or Ni, the gap in r²SCAN with a U was mostly too narrow, by up to 1.8 eV.", "r²SCAN+U can choose the wrong magnetic order, or give one to a crystal that really has none."], "values": {"has_imaginary_modes": false, "highest_frequency_cm-1": 687, "optical_frequencies_at_gamma_cm-1": [112, 112, 112, 118, 118, 118, 136, 136, 136, 201, 201, 205, 267, 267, 267, 358, 358, 358, 388, 388, 388, 519, 521, 596, 596, 596, 663], "highest_longitudinal_frequency_at_gamma_cm-1": 667, "frequencies_at_zone_boundary_cm-1": {"L": [83, 83, 96, 97, 107, 107, 145, 146, 154, 169, 170, 186, 202, 205, 217, 251, 297, 297, 361, 361, 377, 378, 427, 440, 564, 565, 568, 569, 658, 687], "X": [92, 94, 94, 101, 102, 132, 132, 141, 145, 165, 193, 202, 204, 206, 208, 285, 285, 295, 367, 367, 378, 378, 431, 453, 521, 597, 597, 605, 643, 668]}, "dispersion_cm-1": {"(ζ, 0, 0)": {"ζ = 0": [0, 0, 0, 112, 112, 112, 118, 118, 118, 136, 136, 153, 201, 205, 257, 267, 267, 267, 358, 358, 388, 388, 388, 429, 519, 521, 596, 596, 663, 667], "ζ = 1/2*": [64, 65, 102, 106, 110, 110, 127, 134, 134, 160, 161, 172, 205, 209, 215, 276, 277, 281, 359, 359, 387, 388, 410, 440, 521, 559, 596, 597, 651, 676], "ζ = 1": [92, 94, 94, 101, 102, 132, 132, 141, 145, 165, 193, 202, 204, 206, 208, 285, 285, 295, 367, 367, 378, 378, 431, 453, 521, 597, 597, 605, 643, 668]}, "(ζ, ζ, 0)": {"ζ = 0": [0, 0, 0, 112, 112, 112, 118, 118, 118, 136, 136, 153, 201, 205, 257, 267, 267, 267, 358, 358, 388, 388, 388, 429, 519, 521, 596, 596, 663, 667], "ζ = 1/2*": [71, 83, 97, 106, 112, 119, 140, 144, 159, 167, 167, 172, 195, 210, 215, 269, 283, 301, 358, 362, 381, 382, 426, 439, 545, 566, 570, 598, 655, 684], "ζ = 1": [92, 94, 94, 101, 101, 132, 132, 141, 145, 165, 195, 201, 201, 208, 208, 285, 285, 294, 367, 367, 378, 378, 432, 453, 521, 597, 597, 605, 641, 674]}, "(ζ, ζ, ζ)": {"ζ = 0": [0, 0, 0, 112, 112, 112, 118, 118, 118, 136, 136, 153, 201, 204, 258, 267, 267, 267, 358, 358, 388, 388, 388, 429, 519, 521, 596, 596, 663, 667], "ζ = 1/4*": [51, 52, 98, 109, 111, 112, 133, 138, 139, 146, 146, 150, 202, 204, 245, 260, 282, 282, 356, 357, 386, 386, 406, 436, 535, 536, 589, 589, 658, 680], "ζ = 1/2": [83, 83, 96, 97, 107, 107, 145, 146, 154, 169, 170, 186, 202, 205, 217, 251, 297, 297, 361, 361, 377, 378, 427, 440, 564, 565, 568, 569, 658, 687]}}, "density_of_states": {"bin_width_cm-1": 40, "percent_of_modes": [0, 2, 17, 11, 10, 8, 4, 6, 2, 11, 5, 2, 0, 4, 8, 0, 5, 1]}, "mean_frequency_cm-1": 299, "mean_frequency_by_element_cm-1": {"Ba": 110, "Mn": 193, "Te": 258, "O": 386}, "debye_temperature_of_the_mean_frequency_K": 573, "widest_gap_cm-1": 65, "branch_groups": [{"branches": 18, "range_cm-1": [0, 303], "kinetic_energy_percent": {"O": 40, "Ba": 33, "Mn": 16, "Te": 10}}, {"branches": 6, "range_cm-1": [355, 453], "kinetic_energy_percent": {"O": 85, "Te": 14}}, {"branches": 4, "range_cm-1": [518, 605], "kinetic_energy_percent": {"O": 94}}, {"branches": 2, "range_cm-1": [641, 687], "kinetic_energy_percent": {"O": 96}}], "zero_point_energy_meV_per_atom": 55.6, "vibrational_free_energy_meV_per_atom": {"50 K": 55, "100 K": 53, "200 K": 41, "298 K": 21, "600 K": -79, "1000 K": -269}, "vibrational_entropy_J_per_K_mol_atoms": {"50 K": 1.7, "100 K": 6.6, "200 K": 16.1, "298 K": 23.6, "600 K": 39.1, "1000 K": 51.4}, "isochoric_heat_capacity_J_per_K_mol_atoms": {"50 K": 4.2, "100 K": 10.2, "200 K": 17.1, "298 K": 20.4, "600 K": 23.6, "1000 K": 24.4}, "isochoric_specific_heat_at_298_K_J_per_g_K": 0.369, "mean_on_site_force_constant_N_per_m": {"Ba": 111, "Mn": 130, "Te": 696, "O": 169}, "rms_displacement_along_one_axis_at_298_K_Å": {"Ba": 0.076, "Mn": 0.072, "Te": 0.053, "O": 0.089}, "rms_displacement_along_one_axis_at_0_K_Å": {"Ba": 0.035, "Mn": 0.042, "Te": 0.027, "O": 0.06}}, "structure": {"cell": {"a": 8.233}, "sites": [["Ba", "8c", 0.25, 0.25, 0.25], ["Mn", "4a", 0, 0, 0], ["Te", "4b", 0.5, 0.5, 0.5], ["O", "24e", 0.264, 0, 0]], "relaxed_in": "r²SCAN+U (U = 1.7 eV on Mn)", "starting_structure": "a measured one from the Crystallography Open Database"}, "ground_state": {"method": "r²SCAN+U", "program": "dft", "energy_above_hull_meV_per_atom": 0, "magnetic_order": "antiferromagnetic"}, "notes_on_the_results": {"notes": ["The zone's boundary is listed only where a wave doubles the cell. The softest mode there has 67% of its kinetic energy on Ba, 21% on Te and 12% on O, and moves the atoms mostly across the wavevector. Ba moves furthest.", "The forces are those of its calculated antiferromagnetic order at 0 K."]}, "run_times": {"this_property": ["r²SCAN+U single point (20 atoms, 108 k-points, spin-polarised): 32 s on 4 vCPUs (AMD EPYC).", "r²SCAN+U single point, 29 runs (spin-polarised): from 15 s (20 atoms, 108 k-points) to 59 s (40 atoms, 54 k-points) on 16 vCPUs (AMD EPYC), summing to 16 min.", "PBEsol+U single point, 2 runs (20 atoms, spin-polarised): 10 s (36 k-points) and 22 s (150 k-points) on 4 vCPUs (AMD EPYC).", "PBEsol+U relaxation (20 atoms, 36 k-points, spin-polarised, 5 steps): 17 s on 4 vCPUs (AMD EPYC).", "PBEsol+U single point with band energies, 2 runs (20 atoms, 150 k-points, spin-polarised): 13 s (bands at 20 k-points) and 19 s (bands at 65 k-points) on 16 vCPUs (AMD EPYC).", "PBEsol+U DFPT permittivity and Born charges with their ground state (20 atoms, 96 k-points, 384-point k-mesh for the field's response in a reduced basis, spin-polarised): 3.7 min on 16 vCPUs (AMD EPYC).", "phonopy, phonon spectrum and thermal properties from given force constants (10 atoms): 3 s on 4 vCPUs (Intel Xeon).", "phonopy, phonon density of states from given force constants (10 atoms): 2 s on 4 vCPUs (Intel Xeon).", "phonopy, phonon dispersion from given force constants (10 atoms): 2 s on 4 vCPUs (Intel Xeon).", "Together these used 5.6 vCPU-hours."]}}